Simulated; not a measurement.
{"formula": "Na3LaI6", "space_group": "C2", "property": "relaxed structure and formation energy", "method": {"name": "r²SCAN+rVV10", "program": "our DFT code"}, "notes": ["A learned potential took the relaxation's first steps, and DFT finished it. No distortion of lower symmetry was looked for, except any that an order of spins or orbitals brings, so the crystal may be unstable against one.", "The values with spin–orbit coupling rest on a further run, with no atom moved. All the others leave it out. In our tests on six compounds, our DFT code and VASP differed by 0.01 eV per atom on average in the coupling's effect on the formation energy.", "The hull is built from a list of measured and predicted phases of these elements, in the same method. Most of those were relaxed by a learned potential and then loosely by DFT, which in a few left the potential's cell as it was.", "A label such as Na1 counts that element's sites, in the structure's order.", "The formation energy is relative to bcc Na, double hcp La and solid I₂.", "The gap of a halide in r²SCAN+rVV10 is typically 25 to 35% too narrow, by our tests.", "With spin–orbit coupling a gap in r²SCAN+rVV10 is usually too narrow, so it needn't be nearer the real one than the gap without."], "values": {"formation_energy_eV_per_atom": -1.56, "energy_above_hull_meV_per_atom": 32, "cohesive_energy_eV_per_atom": 3.19, "band_gap_eV": 3.59, "gap_is_direct": false, "least_direct_gap_eV": 3.61, "density_g_per_cm3": 4.13, "volume_Å3_per_atom": 38.93, "magnetic_order": "none", "formation_energy_with_spin_orbit_eV_per_atom": -1.545, "band_gap_with_spin_orbit_eV": 3.24, "least_direct_gap_with_spin_orbit_eV": 3.24, "dimensions_of_bonding": 3, "is_polar": true, "nearest_neighbours_Å": {"La–I": 3.17, "Na–I": 3.17}, "neighbours": {"Na1, Na2 and Na3": "6 I at 3.17 to 3.22 Å [NaI₆ octahedron]", "La": "6 I (2 at 3.17 and 4 at 3.18 Å) [LaI₆ octahedron]", "I1, I2 and I3": "3 Na at 3.17 to 3.22 Å and 1 La at 3.17 to 3.18 Å"}, "lowest_mixture_of_other_formulas": [{"formula": "NaI", "space_group": "Fm-3m", "share_of_atoms": 0.6, "formation_energy_eV_per_atom": -1.472, "structure_is_from": "the Materials Project"}, {"formula": "LaI3", "space_group": "Cmcm", "share_of_atoms": 0.4, "formation_energy_eV_per_atom": -1.773, "structure_is_from": "the Materials Project"}], "energy_above_that_mixture_meV_per_atom": 32}, "structure": {"cell": {"a": 7.849, "b": 13.608, "c": 7.755, "beta": 109.94}, "sites": [["Na", "2a", 0, 0, 0], ["Na", "2a", 0, 0.3348, 0], ["Na", "2b", 0, 0.8348, 0.5], ["La", "2a", 0, 0.6662, 0], ["I", "4c", 0.2477, 0.8322, 0.2517], ["I", "4c", 0.2484, 0.6685, 0.7514], ["I", "4c", 0.2503, 0.5015, 0.2498]], "relaxed_in": "r²SCAN+rVV10", "before_relaxation": {"source": "a calculated one, made by putting other elements into a structure from the Materials Project or the Crystallography Open Database and relaxing it with the learned potential PET-OMat", "space_group": "C2", "cell": {"a": 8.08, "b": 13.857, "c": 8.022, "beta": 109.94}, "sites": [["Na", "2a", 0, 0, 0], ["Na", "2a", 0, 0.336, 0], ["Na", "2b", 0, 0.8348, 0.5], ["La", "2a", 0, 0.6656, 0], ["I", "4c", 0.2366, 0.83, 0.2448], ["I", "4c", 0.2453, 0.672, 0.7625], ["I", "4c", 0.2479, 0.502, 0.2379]]}}, "notes_on_the_results": {"notes": ["Through their 6 I, Na1 and Na2 each share edges with 5 Na and 3 La, and corners with 2 Na (Na–I–Na 179°). Through its 6 I, Na3 shares edges with 4 Na and 2 La, and corners with 4 Na (Na–I–Na 179°) and 2 La. Through its 6 I, La shares edges with 8 Na, and corners with 2 Na.", "Learned potentials relaxed some other structures of this formula and put them higher, and DFT didn't calculate them. The nearest is in space group P4_2/m, and is estimated to lie about 115 meV per atom higher.", "The relaxed crystal is itself among the listed phases, one built by analogy with a form of Na₃GdI₆.", "No moments survive from a start with parallel spins.", "The band gap is indirect, from Γ to a point near k = (0.67, 0, −0.4). The least direct gap lies at Γ. Here k is in the reciprocal axes of the conventional cell."], "on_the_method": {"known_error": "On compounds with a large volume per atom in our tests, it missed measured formation enthalpies by 0.06 eV per atom and volumes by 1.7% on average. Its competing phases and elements may have used any of our builds. Put on one zero, their energies agreed within 0.13 meV per atom in nine of ten, but about one magnetic run in fifty ended in another state."}}, "run_times": {"relaxation_and_ground_state": ["Our DFT code, r²SCAN+rVV10 single point, 2 runs (10 atoms, 3×3×3 k-mesh): 20 s and 26 s (spin-polarised) on 4 vCPUs (Intel Xeon).", "Our DFT code, r²SCAN+rVV10 relaxation, 2 runs (10 atoms): 13 s (3×3×3 k-mesh, 6 steps) and 21 s (108 k-points, 2 steps) on 16 vCPUs (Intel Xeon).", "Our DFT code, r²SCAN+rVV10 single point with band energies (10 atoms, 3×3×3 k-mesh, bands at 81 k-points): 19 s on 16 vCPUs (Intel Xeon).", "Our DFT code, r²SCAN+rVV10 single point with band energies (10 atoms, 3×3×3 k-mesh, bands at 16 k-points): 28 s on 4 vCPUs (Intel Xeon).", "Our DFT code, r²SCAN+rVV10+SOC single point with band energies, 2 runs (10 atoms, 3×3×3 k-mesh): 23 s (bands at 11 k-points) and 23 s (with a search for the band edges over many further k-points) on 16 vCPUs (Intel Xeon).", "Together these used 31 vCPU-minutes."]}}